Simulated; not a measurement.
{"formula": "SnCl4·8H2O", "space_group": "C2/c", "property": "band gap", "method": {"name": "HSE06, without phonons or spin–orbit coupling, but for the values that name the coupling", "program": "dft", "known_error": "In our tests on crystals of molecules or rare-gas atoms, HSE06's gap was 2 to 4.6 eV narrower than our G₀W₀'s and 3.8 narrower than one measured band gap, though 0.3 above one edge of absorption."}, "notes": ["The change that spin–orbit coupling makes to the gap is from HSE06 made self-consistent with it.", "Coordinates of k are in the reciprocal axes of the conventional cell."], "structure": {"cell": {"a": 15.403, "b": 7.899, "c": 12.251, "beta": 120.65}, "sites": [["Sn", "4e", 0, 0.1258, 0.25], ["O", "8f", 0.0033, 0.0635, 0.6311], ["O", "8f", 0.1114, 0.3249, 0.9169], ["O", "8f", 0.173, 0.1145, 0.645], ["O", "8f", 0.2497, 0.3055, 0.8484], ["H", "8f", 0.0378, 0.169, 0.8828], ["H", "8f", 0.0681, 0.0886, 0.632], ["H", "8f", 0.0805, 0.436, 0.9041], ["H", "8f", 0.1579, 0.3277, 0.8831], ["H", "8f", 0.174, 0.1677, 0.5744], ["H", "8f", 0.2103, 0.1901, 0.7201], ["H", "8f", 0.1964, 0.2516, 0.0764], ["H", "8f", 0.2228, 0.0831, 0.1552], ["Cl", "8f", 0.0147, 0.3358, 0.116], ["Cl", "8f", 0.1805, 0.0963, 0.3822]], "relaxed_in": "r²SCAN+rVV10", "starting_structure": "a measured one from the Crystallography Open Database"}, "values": {"band_gap_eV": 5.03, "gap_type": "indirect", "valence_top_at": "zone-boundary point k = (1, 0, 0)", "conduction_bottom_at": "Γ", "least_direct_gap_eV": 5.12, "least_direct_gap_at": "Γ", "band_gap_with_spin_orbit_eV": 5.03, "least_direct_gap_with_spin_orbit_eV": 5.11}, "ground_state": {"method": "r²SCAN+rVV10", "program": "dft", "energy_above_hull_meV_per_atom": 0, "band_gap_eV": 4.07, "band_gap_with_spin_orbit_eV": 4.07, "magnetic_order": "none"}, "notes_on_the_results": {"notes": ["The remaining notes are on the crystal's structure and ground state.", "Its volume ends 7% smaller than in the measured structure from which it began. The calculation leaves out thermal and zero-point expansion."]}, "run_times": {"this_property": ["HSE06 single point with band energies, 2 runs (58 atoms, 12 k-points): 37 s (bands at 1 k-point) and 56 s (bands at 4 k-points) on 16 vCPUs (Intel Xeon).", "HSE06+SOC single point with band energies (58 atoms, 12 k-points, bands at 1 k-point): 5.6 min on 32 vCPUs (Intel Xeon).", "Together these used 3.4 vCPU-hours."]}}